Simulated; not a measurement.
{"property": "XPS core-level shifts at a defect", "host": "4H-SiC", "formula": "SiC", "space_group": "P6_3mc", "defect": "an interstitial N", "symbol": "N_i(-1)", "charge": -1, "series": ["Core-level shifts of N in 4H-SiC", "Core-level shifts of the host's atoms around an interstitial guest in 4H-SiC"], "method": "Every value is calculated by DFT, and not measured, in the plane-wave PAW program VASP 6.6.1. The cell has 160 sites, on a lattice from r²SCAN in our DFT code, with one mean-value k-point, a cutoff of 410 eV and the PAW files C, N and Si_GW. The start is the lowest state of this charge in an earlier search of many sites, shapes and spins, in r²SCAN and HSE06. Its relaxation is in the meta-GGA r²SCAN, as a closed shell. That state's bonds, charges and core levels are used to choose at most three atoms, within 5.5 Å of the defect. On that structure, r²SCAN, the screened hybrid HSE06 and the GGA PBEsol give each one's binding energy as the difference of two total energies (ΔSCF), without and with a whole core hole. Its electron leaves the cell, the valence electrons relax, and the atoms and the other core electrons are held. The hole has no spin, and there is no spin–orbit coupling. Such an energy holds a constant of the PAW file, so only its shift is given, from a reference in the same supercell. Our own code aligns each cell with the perfect one by its far atoms' core levels, and takes out the potential of a charged defect's images, as Kumagai and Oba's point charges (Phys. Rev. B 89, 195205) in the crystal's calculated static permittivity. Bader charges are from critic2, with the smooth valence density summed in the whole density's basins, so they can differ from all-electron ones. The warm-ups start from neutral atoms' density, which in a charged cell draws a harmless warning from VASP's mixer (BRMIX).", "definitions": "A positive shift is to a higher binding energy. It's that between two peaks of one sample, with one Fermi level, in the limit of few defects. A defect that moves the Fermi level also moves all the peaks together, which isn't counted. A charged defect's own potential is counted, with no screening by free carriers or by a nearby defect of the other sign. The initial-state part is from the Kohn–Sham core level in the ground state, and the screening part is the rest, which is negative where the electrons screen the hole better than at the reference. The final state is the one that an SCF with a closed shell reached, and there are no satellites, widths or intensities. Few atoms lie beside a dilute defect, so a shift doesn't show that its peak could be seen. A small v is a vacancy.", "lab_check": "This method missed its lab check, whose mark was a mean miss of 25%. On 36 shifts of a host's atom with one or two known bonds changed, r²SCAN's mean miss was 0.63 eV, or 56% of the measured shifts' mean size (59% in HSE06 and 52% in PBEsol). Of the 34 that were measured at 0.3 eV or more, it gave 33 the right sign and 1 almost no shift, but it gave the smaller shift of Si–H in silicon the wrong sign. All are lines of O, C, Si, Ge or As, so no metal's line was checked, and none was measured at a lone defect in a bulk crystal. They are of the same bond at a surface, at an interface or in a film, where its strain, screening and charge differ. Our shift was too large in 13 of the 14 where our defect was charged (mostly O–H), and too small in 15 of the 22 where it was neutral. On 6 shifts between two forms of a guest, mostly in heavily doped or implanted samples, r²SCAN's mean miss was 2.55 eV (89%), with every sign right. Most of that miss is from two shifts in SiO₂ between forms of opposite charge, which it made about 2.5 times too large.", "known_error": "In our tests in r²SCAN, a cell about twice as large moved 35 shifts at 16 charged defects by a mean 0.02 eV (1.5% of their mean size) and at most 0.08, and 12 shifts at 6 neutral ones by a mean 0.04 eV (6%) and at most 0.15, at a deep defect in silicon. A cutoff of 600 eV with harder PAW files for the light elements moved 20 shifts by a mean 0.01 eV (0.7%). Like atoms' core levels in the perfect cells differ by up to 0.04 eV, and mostly by under 0.01, so a shift of under 0.1 eV means little. Searching 61 defects again, with three times the random moves, found a lower state at 7 of their 183 stable charges (4%).", "notes": ["In our tests on a few gas molecules, the frozen core of this PAW file for Si made Si 2p shifts about 10% larger than all-electron ΔSCF's in PySCF with bonds to F or Cl, and about 20% with bonds to O."], "lines": [{"line": "N 1s", "atom": "N1", "which": "the defect's own N", "neighbours_in_r²SCAN": "1 C at 1.43 Å and 2 Si at 1.63 to 1.91 Å", "Bader_charge_in_r²SCAN_e": -1.91, "against": "the line of N_C(+1) in the same crystal", "shift_eV": {"r²SCAN": -3.12, "HSE06": -3.18, "PBEsol": -2.86}, "agreement_between_methods": "The three methods agree on the sign. They span 0.32 eV, or 10% of their mean size.", "parts_in_r²SCAN_eV": {"initial_state": -3.26, "screening": 0.14}, "alignment_and_images_included_in_r²SCAN_eV": -0.63, "reference_sites_in_r²SCAN": [{"neighbours": "4 Si at 1.91 to 1.92 Å", "Bader_charge_e": -2.29}]}, {"line": "Si 2p", "atom": "Si3", "which": "the Si whose bonds the defect changes most, or one of several such, which is on or near a site of its own, 1.6 Å from the nearest part of the defect", "neighbours_in_r²SCAN": "1 N at 1.63 Å and 3 C at 1.85 to 1.88 Å", "Bader_charge_in_r²SCAN_e": 2.81, "against": "the line of Si on the same kind of site in the perfect crystal", "shift_eV": {"r²SCAN": -0.99, "HSE06": -1.01, "PBEsol": -0.95}, "shift_from_the_mean_line_of_all_its_sites_eV": {"r²SCAN": -0.97, "HSE06": -0.99, "PBEsol": -0.93}, "agreement_between_methods": "The three methods agree on the sign. They span 0.06 eV, or 6% of their mean size.", "parts_in_r²SCAN_eV": {"initial_state": -1.05, "screening": 0.06}, "alignment_and_images_included_in_r²SCAN_eV": -0.29, "reference_sites_in_r²SCAN": [{"share": 0.5, "neighbours": "4 C at 1.88 to 1.89 Å", "Bader_charge_e": 2.74, "shift_from_the_mean_eV": -0.02}, {"is_this_atom's": true, "share": 0.5, "neighbours": "4 C at 1.89 to 1.90 Å", "Bader_charge_e": 2.73, "shift_from_the_mean_eV": 0.02}]}, {"line": "C 1s", "atom": "C2", "which": "the C whose bonds the defect changes most, or one of several such, which is on or near a site of its own, 1.4 Å from the nearest part of the defect", "neighbours_in_r²SCAN": "1 N at 1.43 Å and 3 Si at 1.84 Å", "Bader_charge_in_r²SCAN_e": -1.65, "against": "the line of C on the same kind of site in the perfect crystal", "shift_eV": {"r²SCAN": -0.27, "HSE06": -0.31, "PBEsol": -0.22}, "shift_from_the_mean_line_of_all_its_sites_eV": {"r²SCAN": -0.24, "HSE06": -0.28, "PBEsol": -0.19}, "agreement_between_methods": "The three methods agree on the sign. They span 0.09 eV, or 34% of their mean size.", "parts_in_r²SCAN_eV": {"initial_state": -0.39, "screening": 0.12}, "alignment_and_images_included_in_r²SCAN_eV": -0.29, "reference_sites_in_r²SCAN": [{"share": 0.5, "neighbours": "4 Si at 1.88 to 1.90 Å", "Bader_charge_e": -2.73, "shift_from_the_mean_eV": -0.03}, {"is_this_atom's": true, "share": 0.5, "neighbours": "4 Si at 1.89 Å", "Bader_charge_e": -2.73, "shift_from_the_mean_eV": 0.03}]}], "structure_in_r²SCAN": {"shape": "One N lies between the sites, with 1 C at 1.43 Å and 2 Si at 1.63 to 1.91 Å. Of the host's other atoms, these have drawn apart: Si–C from 1.89 to 2.76 Å.", "largest_force_eV_per_Å": 0.02, "triplet_above_the_closed_shell_at_this_structure_and_k_point_eV": 2.55, "nearest_and_most_shifted_atoms": {"columns": "atom, x, y and z (Å from the defect's middle), Bader charge (e), and initial-state shift (eV; C 1s, N 1s and Si 2p) from its own site in the perfect crystal, or for one of the defect's own atoms from its reference", "rows": ["N1 0.000 0.000 0.000 -1.91 -3.26", "C2 0.877 -0.418 -1.052 -1.65 -0.39", "Si3 -1.383 0.857 -0.117 +2.81 -1.05", "Si4 0.393 -0.161 1.860 +2.74 -0.36", "Si5 0.589 -2.084 -0.331 +2.77 -0.58", "Si6 2.198 0.647 -0.344 +2.75 -0.64", "C7 -1.277 0.808 1.758 -2.72 -1.11", "C8 0.520 -2.042 1.561 -2.72 -0.71", "C9 2.086 0.680 1.546 -2.71 -0.61", "C10 -2.690 -0.177 -0.934 -2.77 -0.44", "C11 -1.106 2.497 -0.934 -2.77 -0.41", "Si12 0.543 -0.238 -2.850 +2.74 -0.50", "C13 -1.033 -2.854 -0.938 -2.73 -0.24", "Si14 -2.566 -1.946 -0.285 +2.72 -0.23", "C15 2.031 2.433 -0.941 -2.73 -0.24", "Si16 0.476 3.303 -0.290 +2.72 -0.21", "Si17 -1.103 2.518 2.290 +2.77 -0.62", "C18 2.108 -2.969 -0.948 -2.76 -0.67", "C19 3.711 -0.237 -0.952 -2.77 -0.61"]}, "references": {"N_C(+1)": "One N lies on a 4-fold site of C, with 4 Si at 1.91 to 1.92 Å. The site of C that holds N is of kind 1 of 2, which has 4 Si at 1.88 to 1.90 Å in the perfect crystal."}, "primitive_cell_Å": ["3.0779 0.0000 0.0000", "-1.5390 2.6655 0.0000", "0.0000 0.0000 10.0772"], "supercell_matrix": [[0, 4, 0], [2, -1, -1], [-5, -2, 0]], "nearest_image_Å": 12.3}, "run_times": ["r²SCAN relaxation in VASP, with core levels and a triplet's single point, 2 runs (160 to 161 atoms): 338 to 581 s each on 16 vCPUs (AMD EPYC).", "r²SCAN relaxation of the perfect cell in VASP, with core levels and Bader charges (160 atoms): 369 s on 16 vCPUs (AMD EPYC).", "r²SCAN single point in VASP, and its Bader charges in critic2, 3 runs (160 to 161 atoms): 187 to 254 s each on 16 vCPUs (AMD EPYC).", "r²SCAN single points without a core hole and with each, in VASP, from a semilocal warm-up, 4 runs (160 to 161 atoms): 234 to 784 s each on 16 vCPUs (AMD EPYC, Intel Xeon).", "HSE06 single point without a core hole, in VASP, from a semilocal warm-up, 3 runs (160 to 161 atoms): 577 to 729 s each on 16 vCPUs (AMD EPYC).", "HSE06 single point with a core hole, in VASP, from a semilocal warm-up, 8 runs (160 to 161 atoms): 348 to 755 s each on 16 vCPUs (AMD EPYC, Intel Xeon).", "PBEsol single points without a core hole and with each, in VASP, from a semilocal warm-up, 4 runs (160 to 161 atoms): 180 to 611 s each on 16 vCPUs (AMD EPYC).", "PBEsol single point without a core hole, in VASP, from a semilocal warm-up (160 atoms): 72 s on 16 vCPUs (AMD EPYC)."]}